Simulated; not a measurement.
{"formula": "Sc2HfCo3", "space_group": "P-3m1", "property": "magnetic ground state among collinear orders", "method": {"name": "r²SCAN", "program": "dft", "known_error": "On metals of V to Ni other than oxides and halides in our tests, it told rightly whether a magnet has a net moment or is an antiferromagnet in 82 of 96, made strong magnets' net moments 14% too large on average, and gave moments to 13 of 22 that have no magnetic order. Its competing phases and elements may have used any of our builds. Put on one zero, their energies agreed within 0.13 meV per atom in nine of ten, but about one magnetic run in fifty ended in another state."}, "notes": ["The moments are spins alone, and a site's is that within a sphere whose radius is about 0.4 of its atom's shortest bond.", "A label such as Sc1 counts that element's sites, in the structure's order.", "The values with spin–orbit coupling rest on a further run, with no atom moved and the spins started along c. All the others leave it out.", "The polarisation is averaged over about 0.1 eV.", "Moments that are too large can reverse the polarisation's sign, as they do in iron.", "r²SCAN puts the magnetic metals Cr, Fe and Co too low in energy beside many of their compounds, so one that has been made can seem unstable, most of all where that element is among its competing phases.", "In our tests r²SCAN made most magnetic metals' net moments too large, a few by over half. A weak moment can be several times too large, and even a large one may not be real."], "caution": "Some of these results are doubtful; see the notes after them.", "values": {"magnetic_order": "ferromagnetic", "kind_of_order_is_decided_in_this_method": true, "net_moment_μB_per_formula_unit": 1.32, "magnetisation_T": 0.16, "site_moments_μB": {"Sc1": -0.35, "Sc2": -0.28, "Sc3": -0.31, "Hf": -0.29, "Co1": 1.18, "Co2": 1.17, "Co3": 1.18}, "spin_polarisation_at_fermi_level_percent": 52, "with_spin_orbit": {"sizes_of_spin_moments_μB": {"Sc": 0.31, "Hf": 0.28, "Co": 1.19}, "net_spin_moment_μB_per_formula_unit": 1.43}, "without_it_on_the_same_k_points": {"sizes_of_spin_moments_μB": {"Sc": 0.31, "Hf": 0.28, "Co": 1.19}, "net_spin_moment_μB_per_formula_unit": 1.45}, "list_of_orders": [{"order": "parallel spins", "energy_meV_per_magnetic_atom": 0}, {"order": "spins opposed in none of the Co1–Co2 pairs at 3.12 Å, all of the Co2–Co2 pairs at 3.15 Å and none of the Co3–Co3 pairs at 3.19 Å", "energy_meV_per_magnetic_atom": 44}, {"order": "spins opposed in 1/3 of the Co1–Co2 pairs at 3.12 Å, 1/3 of the Co2–Co2 pairs at 3.15 Å and 1/3 of the Co3–Co3 pairs at 3.19 Å", "energy_meV_per_magnetic_atom": 52}, {"order": "spins opposed in all of the Co1–Co2 pairs at 3.12 Å, none of the Co2–Co2 pairs at 3.15 Å and none of the Co3–Co3 pairs at 3.19 Å", "energy_meV_per_magnetic_atom": 102}]}, "structure": {"cell": {"a": 4.446, "c": 10.9}, "sites": [["Sc", "1a", 0, 0, 0], ["Sc", "1b", 0, 0, 0.5], ["Sc", "2d", "1/3", "2/3", 0.1639], ["Hf", "2d", "1/3", "2/3", 0.6676], ["Co", "2c", 0, 0, 0.2536], ["Co", "2d", "1/3", "2/3", 0.4166], ["Co", "2d", "1/3", "2/3", 0.9131]], "relaxed_in": "r²SCAN", "starting_structure": "a calculated one from the Alexandria database"}, "ground_state": {"method": "r²SCAN", "program": "dft", "energy_above_hull_meV_per_atom": 1}, "notes_on_the_results": {"notes": ["By their coarse meshes of k-points, the list's energies can be several meV off.", "The opposed moments on Sc and Hf are too small to count in the order's name, and over 0.5 μB they would make it ferrimagnetic.", "This is the lowest state found from 34 collinear starts. The list's distances and energies, per Co, are from rougher runs with fewer k-points, on the structure relaxed from parallel spins. With the two compared states relaxed and with the full k-points, the best other state (spins opposed in 1/3 of the Co1–Co2 pairs at 3.12 Å, 1/3 of Co2–Co2 at 3.15 Å and 1/3 of Co3–Co3 at 3.19 Å) lies 45 meV per Co higher. The list leaves out further states, from +61 up."]}}